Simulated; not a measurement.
{"property": "adsorption energy", "adsorbate": "tBuOH", "adsorbate_name": "tert-butanol", "adsorbate_formula": "C4H10O", "surface": "bare W(110)", "series": ["Adsorption of water and the alcohols, ROH, on bare W(110), changing the group R", "Adsorption of tBuOH on the close-packed faces of bare metals, changing the metal", "Adsorption of tBuOH on the metals, nitrides and oxides that meet in selective deposition, changing the surface"], "definition": "The energy of the slab with one adsorbate, less those of the relaxed clean slab and the free adsorbate, so that a negative one means binding. It has no zero-point, thermal or spin–orbit term.", "method": "Plane-wave PAW DFT, with a dipole correction and Gaussian smearing of 0.2 eV, extrapolated to none. r²SCAN+rVV10 relaxed the slabs at a cutoff of 570 eV with a Γ-centred 3×3 mesh. rev-vdW-DF2 and vdW-DF2 each relaxed the lowest structure and its references again, with no search of its own (so a looser form may be lower in it) and with the slab scaled to its own lattice, at 510 eV (570 for vdW-DF2). The free adsorbate is in a box, at Γ with 0.01 eV of smearing, relaxed from a conformer that the learned potential OrbMol chose. The DFT code's cutoffs are the middle of a smooth edge, and its single points have its search for lower electronic states. The slab's runs have no spin.", "slab": "The slab was cut from the bulk crystal, with 4 atomic layers. The lowest 2 are held at the bulk's places. Its cell has 64 W, and one adsorbate on one side, which is 0.88 per nm².", "search": "The learned potential PET-MAD with D3 and another learned potential proposed poses from 240 starts and 48 further moves. DFT took a few steps in 10 trials, and went on to relax 4. The search was for the whole molecule, and didn't look for its reactions, whose products may lie much lower. Starts were put in contact, so a barrier may lie between the gas and a structure here.", "known_errors": "Against 16 measured energies of NH₃ and small organic molecules on Cu, Ag, Au and Pt, r²SCAN+rVV10 failed our check. It missed them by 0.22 eV on average (31% of their mean), always binding too strongly, and changes between like cases by 0.22 eV (42%). The other methods' errors in the energies were 11% in rev-vdW-DF2, 34% in vdW-DF2 and 55% in RPBE (4 cases). Against the RPA on its own structures, on Cu, Ru, Mo and TiN, r²SCAN+rVV10 bound molecules more strongly by 0.42 eV on average (44%, in 38 cases), and atoms and radicals by 0.45 eV (12%, in 17). rev-vdW-DF2 did so by 21% and 13%. In 70 random cases, two searches that were at least as thorough as this one differed by over 0.05 eV in five (by up to 1.2 eV, or about 50%), and in a sixth only one of them found a minimum with the molecule whole. So a lower structure is missed in a few per cent or more. In 25 cases, 1.3 to 2 times the area moved the energy by 0.02 eV on average (1%), and 0.19 at most. On ten metallic faces two more held layers moved CO's and O's energies by 0.06 eV on average (2%), and by 0.13 at most.", "adsorption_energy_eV": {"r²SCAN+rVV10": -1.21, "rev-vdW-DF2": -1.02, "vdW-DF2": -0.76}, "agreement": "The 3 functionals agree on the sign. They span 0.45 eV, or 37% of r²SCAN+rVV10's value.", "log10_of_the_desorption_rate_per_s": {"about": "Only an estimate, which takes the binding energy for the barrier. Its prefactor of 1e16 per second is assumed, and could be off by two or three powers of ten. Each 0.1 eV of error in the energy is about another, and r²SCAN+rVV10 mostly binds too strongly, so the true rate is probably higher, and may lie outside the range. A reaction may come first.", "150 °C": {"r²SCAN+rVV10": 2, "range_over_the_functionals": [2, 7]}, "300 °C": {"r²SCAN+rVV10": 5, "range_over_the_functionals": [5, 9]}}, "in_r²SCAN+rVV10": {"geometry": {"about": "A bond here is a distance within 0.4 Å of the sum of two covalent radii, or 0.3 Å with H.", "binding": "Its O is bonded to 1 W of the surface.", "bonds_to_the_surface": {"adsorbate O (which had bonds to 1 C and 1 H) to surface W": {"ang": [2.2], "bond_index_ICOBI": [0.32]}}, "height_of_its_lowest_O_over_the_outermost_W_ang": 2.3, "its_most_changed_bonds_free_and_adsorbed_ang": {"C–O": [[1.438, 1.491]], "C–C": [[1.525, 1.513], [1.525, 1.519], [1.519, 1.516]]}, "angles_free_and_adsorbed_deg": {"at its bonded O": [[107.7], [110.1]]}, "largest_move_in_the_slab_but_for_H_ang": {"W": 0.12}, "shortest_distance_to_its_periodic_images_ang": 7.27}, "parts_of_the_energy_eV": {"straining_the_slab": 0.11, "straining_the_adsorbate": 0.1, "joining_the_two_in_those_shapes": -1.42}, "rVV10's_term_within_the_whole_eV": -0.43, "bader_charges_e": {"net_on_the_adsorbate's_atoms": -0.02, "at_its_closest_bonds_before_and_after": {"adsorbate O (which had bonds to 1 C and 1 H)": [-1.11, -1.17], "surface W": [-0.06, 0.23]}}, "dipole_of_the_free_adsorbate_debye": 1.57, "work_function_clean_and_covered_eV": [4.99, 3.8], "d_band_centre_of_the_clean_site_from_the_fermi_level_eV": {"W": 0.0}, "structure": {"about": "In Å, from the slab's nearest atom, with z along the outward normal.", "cell_ang": [[10.951, 0.0, 0.0], [-3.65, 10.325, 0.0], [0.0, 0.0, 28.0]], "adsorbate": ["C -0.54 1.81 3.45", "C 0.20 0.49 3.46", "C -0.28 -0.43 4.57", "C 1.70 0.67 3.49", "O -0.11 -0.22 2.19", "H -0.35 2.35 4.38", "H -1.62 1.67 3.35", "H -0.20 2.45 2.62", "H -1.36 -0.58 4.50", "H 0.22 -1.39 4.51", "H -0.07 0.02 5.54", "H 2.21 -0.29 3.43", "H 2.03 1.28 2.64", "H 1.99 1.18 4.41", "H -0.87 -0.81 2.32"], "nearest_atoms_of_the_slab": ["W 0.00 0.00 0.00", "W -0.91 2.59 -0.13", "W 1.83 2.60 -0.13", "W 2.74 0.01 -0.13", "W -1.85 -2.61 -0.13", "W -2.76 -0.02 -0.13", "W 0.90 -2.61 -0.13", "W 4.57 2.58 -0.11", "W 0.91 5.17 -0.11", "W -3.65 2.57 -0.12"]}}, "as_the_other_functionals_relaxed_it": {"rev-vdW-DF2": {"lattice_longer_by_percent": 0.3, "bond_from_its_O_to_W_ang": 2.23}, "vdW-DF2": {"lattice_longer_by_percent": 2.7, "bond_from_its_O_to_W_ang": 2.34}}, "orbital_levels_from_the_vacuum_eV": {"about": "An empty level within 1.2 eV of the vacuum is left out.", "r²SCAN+rVV10": {"free_adsorbate": {"highest_filled": -6.47}}}, "runs_below": "They are those on the slab with its adsorbate, and any that ran out of memory. The references' had like inputs, and are left out with their warnings. The first steps were stopped after six on purpose, which the DFT code can call a failure.", "run_times": ["relaxations with a learned potential, and not DFT (79 atoms): 27 s on one shared H100.", "search for poses with the learned potential PET-MAD-S 1.6.0 and D3 (79 atoms): 672 s on 16 vCPUs (Intel Xeon).", "r²SCAN+rVV10 first steps from several poses in the DFT code, 3 runs (79 atoms): 820 to 2,356 s each on 8 vCPUs (AMD EPYC).", "r²SCAN+rVV10 relaxation, 4 runs (79 atoms): 450 to 1,785 s each on 8 vCPUs (AMD EPYC).", "run in the DFT code that needed more memory, 2 runs: 329 to 381 s each on 8 vCPUs (AMD EPYC).", "r²SCAN+rVV10 single point (79 atoms): 331 s on 16 vCPUs (AMD EPYC).", "rev-vdW-DF2 relaxation (79 atoms): 823 s on 8 vCPUs (AMD EPYC).", "rev-vdW-DF2 single point (79 atoms): 100 s on 8 vCPUs (AMD EPYC).", "vdW-DF2 relaxation (79 atoms): 3,280 s on 8 vCPUs (Intel Xeon).", "vdW-DF2 single point (79 atoms): 77 s on 16 vCPUs (AMD EPYC)."]}